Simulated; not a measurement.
{"formula": "Sc3Ga5O12", "space_group": "Ia-3d", "property": "band gap", "method": {"name": "HSE06, without phonons or spin–orbit coupling, but for the values that name the coupling", "program": "dft", "known_error": "In our tests on crystals other than halides to which it gave 4 to 6 eV, HSE06 missed 14 measured band gaps by 0.4 eV on average, nearly always too narrow, and 28 edges of absorption by as much, either way."}, "structure": {"cell": {"a": 11.95}, "sites": [["Sc", "24c", 0.125, 0, 0.25], ["Ga", "16a", 0, 0, 0], ["Ga", "24d", 0.375, 0, 0.25], ["O", "96h", 0.0242, 0.0596, 0.6519]], "relaxed_in": "r²SCAN", "starting_structure": "a calculated one from the Alexandria database"}, "values": {"band_gap_eV": 5.45, "gap_type": "direct", "valence_top_at": "Γ", "conduction_bottom_at": "Γ", "least_direct_gap_eV": 5.45, "band_gap_with_spin_orbit_eV": 5.45}, "ground_state": {"method": "r²SCAN", "program": "dft", "energy_above_hull_meV_per_atom": 51, "band_gap_eV": 4.23, "magnetic_order": "none"}, "notes_on_the_results": {"notes": ["Spin–orbit coupling doesn't change the gap in r²SCAN on this structure, and so is taken not to change HSE06's."]}, "run_times": {"this_property": ["HSE06 single point with band energies (80 atoms, 2×2×2 k-mesh, bands at 1 k-point): 38 s on 32 vCPUs (AMD EPYC).", "r²SCAN+SOC single point with band energies (80 atoms, 3×3×3 k-mesh, with a search for the band edges over many further k-points): 56 s on 16 vCPUs (AMD EPYC).", "Together these used 35 vCPU-minutes.", "Of these, the runs added for a study of the band edges with spin–orbit coupling (methods run: r²SCAN+SOC) used 15 vCPU-minutes.", "A calculation may also rest on runs that weren't added for it."]}}